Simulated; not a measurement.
{"formula": "Zn3Al2S6", "space_group": "R3", "property": "phonon spectrum", "method": {"name": "harmonic phonons by finite displacements in r²SCAN", "program": "The DFT code for the forces and phonopy 4.13 for the interpolation, with our own scripts for the force constants and sums", "known_error": "In our tests of r²SCAN on insulators without moments, the highest optical frequency at Γ, without any longitudinal shift, was typically 1.3% from the measured one (91 crystals) and the entropy at 298 K 1.2% (62), with nine in ten within about 6 and 4%, but one soft polar mode was 30% too low."}, "notes": ["The force constants are from frozen waves at 4 distinct wavevectors, on a superlattice that is at least 13 Å across.", "The LO–TO splitting is from Born charges and ε∞ found by perturbation theory with r²SCAN.", "The optical frequencies at Γ are without the shift of the longitudinal modes.", "The sums over the modes are given whether or not the crystal survives to each temperature, and leave out anharmonicity and thermal expansion.", "An instability between the calculated wavevectors could be missed, as could a weak one to a uniform strain.", "The Debye temperature is that of a Debye spectrum with the same mean frequency, and can lie far from the usual one, which rests on the sound waves.", "The dispersion's lines are in the reciprocal axes of the conventional cell, and run from Γ up to the wave that doubles the primitive cell. A point with * is interpolated, which is least sure for the lowest branches, and can make a real mode imaginary. At ζ = 0 the longitudinal modes have their shift for that direction.", "Wavevectors q are in the reciprocal axes of the conventional cell.", "The remaining notes are on the crystal's structure and ground state.", "The gap in r²SCAN is typically 20 to 30% too narrow, by our tests."], "values": {"has_imaginary_modes": false, "highest_frequency_cm-1": 482, "optical_frequencies_at_gamma_cm-1": [82, 82, 97, 97, 110, 116, 116, 121, 177, 194, 194, 220, 230, 261, 261, 277, 277, 286, 308, 308, 343, 355, 355, 368, 417, 425, 430, 430, 441, 441], "highest_longitudinal_frequency_at_gamma_cm-1": 482, "frequencies_at_zone_boundary_cm-1": {"q = (0, 0, 3/2)": [56, 56, 78, 78, 102, 102, 104, 114, 114, 137, 145, 183, 192, 192, 210, 217, 260, 260, 272, 272, 288, 311, 311, 346, 355, 355, 357, 425, 428, 428, 440, 440, 476], "q = (1/2, 0, 1/2)": [67, 74, 81, 83, 88, 89, 106, 114, 122, 129, 143, 151, 165, 194, 214, 239, 260, 268, 275, 279, 284, 309, 318, 336, 346, 353, 361, 414, 418, 437, 451, 465, 471], "q = (0, 1/2, 1)": [72, 79, 81, 85, 92, 98, 103, 113, 128, 141, 149, 150, 165, 196, 208, 244, 262, 268, 272, 274, 283, 305, 318, 334, 341, 355, 357, 422, 424, 437, 445, 462, 473]}, "dispersion_cm-1": {"(ζ, 0, 0)": {"ζ = 0": [0, 0, 0, 82, 82, 97, 99, 110, 116, 116, 121, 177, 194, 195, 220, 230, 261, 269, 277, 286, 293, 308, 309, 343, 355, 359, 368, 417, 425, 430, 434, 441, 482], "ζ = 3/4*": [64, 72, 83, 87, 93, 98, 103, 108, 114, 126, 144, 166, 179, 196, 213, 233, 260, 266, 271, 276, 292, 305, 311, 339, 350, 354, 358, 417, 434, 438, 443, 448, 472], "ζ = 3/2": [72, 79, 81, 85, 92, 98, 103, 113, 128, 141, 149, 150, 165, 196, 208, 244, 262, 268, 272, 274, 283, 305, 318, 334, 341, 355, 357, 422, 424, 437, 445, 462, 473]}, "(ζ, ζ, 0)": {"ζ = 0": [0, 0, 0, 82, 82, 97, 99, 110, 116, 116, 121, 177, 194, 195, 220, 230, 261, 269, 277, 286, 293, 308, 309, 343, 355, 359, 368, 417, 425, 430, 434, 441, 482], "ζ = 1/3*": [72, 75, 82, 86, 89, 91, 115, 125, 128, 131, 132, 138, 169, 200, 209, 251, 257, 266, 272, 280, 289, 294, 324, 336, 340, 355, 358, 417, 422, 440, 456, 461, 468], "ζ = 1/2": [72, 79, 81, 85, 92, 98, 103, 113, 128, 141, 149, 150, 165, 196, 208, 244, 262, 268, 272, 274, 283, 305, 318, 334, 341, 355, 357, 422, 424, 437, 445, 462, 473]}, "(0, 0, ζ)": {"ζ = 0": [0, 0, 0, 82, 82, 97, 97, 113, 116, 116, 122, 179, 194, 194, 221, 246, 261, 261, 277, 277, 290, 308, 308, 349, 355, 355, 369, 417, 430, 430, 441, 441, 478], "ζ = 3/4*": [36, 37, 79, 79, 84, 93, 105, 111, 113, 119, 142, 178, 188, 198, 216, 234, 261, 261, 270, 279, 289, 308, 311, 348, 354, 355, 362, 422, 428, 431, 440, 441, 477], "ζ = 3/2": [56, 56, 78, 78, 102, 102, 104, 114, 114, 137, 145, 183, 192, 192, 210, 217, 260, 260, 272, 272, 288, 311, 311, 346, 355, 355, 357, 425, 428, 428, 440, 440, 476]}}, "density_of_states": {"bin_width_cm-1": 25, "percent_of_modes": [0, 1, 4, 13, 9, 6, 4, 4, 3, 3, 9, 6, 5, 5, 7, 0, 5, 8, 5, 1]}, "mean_frequency_cm-1": 246, "mean_frequency_by_element_cm-1": {"Zn": 147, "Al": 329, "S": 267}, "debye_temperature_of_the_mean_frequency_K": 471, "widest_gap_cm-1": 45, "branch_groups": [{"branches": 14, "range_cm-1": [0, 200], "kinetic_energy_percent": {"Zn": 48, "S": 39, "Al": 13}}, {"branches": 9, "range_cm-1": [208, 324], "kinetic_energy_percent": {"S": 73, "Zn": 19}}, {"branches": 4, "range_cm-1": [334, 369], "kinetic_energy_percent": {"S": 86, "Zn": 11}}, {"branches": 6, "range_cm-1": [414, 482], "kinetic_energy_percent": {"Al": 58, "S": 42}}], "zero_point_energy_meV_per_atom": 45.7, "vibrational_free_energy_meV_per_atom": {"50 K": 45, "100 K": 43, "200 K": 29, "298 K": 5, "600 K": -106, "1000 K": -312}, "vibrational_entropy_J_per_K_mol_atoms": {"50 K": 2.4, "100 K": 8.0, "200 K": 18.6, "298 K": 26.7, "600 K": 42.9, "1000 K": 55.4}, "isochoric_heat_capacity_J_per_K_mol_atoms": {"50 K": 5.1, "100 K": 11.4, "200 K": 18.8, "298 K": 21.7, "600 K": 24.1, "1000 K": 24.6}, "isochoric_specific_heat_at_298_K_J_per_g_K": 0.54, "mean_on_site_force_constant_N_per_m": {"Zn": 113, "Al": 204, "S": 158}, "rms_displacement_along_one_axis_at_298_K_Å": {"Zn": 0.108, "Al": 0.095, "S": 0.097}, "rms_displacement_along_one_axis_at_0_K_Å": {"Zn": 0.048, "Al": 0.052, "S": 0.051}, "rms_displacement_by_axis_at_298_K_Å": {"Zn": {"c": 0.111, "perpendicular to c": 0.106}, "Al": {"c": 0.093, "perpendicular to c": 0.096}, "S": {"c": 0.097, "perpendicular to c": 0.098}}}, "structure": {"cell": {"a": 6.558, "c": 18.353}, "sites": [["Zn", "9b", 0.005, 0.3172, 0], ["Al", "3a", 0, 0, 0.1653], ["Al", "3a", 0, 0, 0.5019], ["S", "3a", 0, 0, 0.2898], ["S", "3a", 0, 0, 0.6268], ["S", "3a", 0, 0, 0.9505], ["S", "9b", 0.0148, 0.3352, 0.1276]], "relaxed_in": "r²SCAN", "starting_structure": "a calculated one from the Materials Project"}, "ground_state": {"method": "r²SCAN", "program": "dft", "energy_above_hull_meV_per_atom": 25, "magnetic_order": "none"}, "notes_on_the_results": {"notes": ["The zone's boundary is listed only where a wave doubles the cell. The softest mode there has 71% of its kinetic energy on Zn and 28% on S, and moves the atoms mostly perpendicular to c."]}, "run_times": {"this_property": ["r²SCAN single point, 23 runs (11 atoms, 4×4×4 k-mesh): 12 to 18 s each on 4 vCPUs (AMD EPYC), summing to 6.0 min.", "r²SCAN single point, 77 runs (22 atoms, 32 k-points): 5 to 12 s each on 16 vCPUs (AMD EPYC), summing to 12 min.", "r²SCAN DFPT permittivity and Born charges with their ground state (11 atoms, 50 k-points, further k-points of its own for the field's response): 68 s on 4 vCPUs (Intel Xeon 6975P-C).", "phonopy, phonon spectrum and thermal properties from given force constants (11 atoms): 5 s on 4 vCPUs (AMD EPYC).", "phonopy, phonon density of states from given force constants (11 atoms): 3 s on 4 vCPUs (AMD EPYC).", "phonopy, phonon dispersion from given force constants (11 atoms): 1 s on 4 vCPUs (AMD EPYC).", "Together these used 3.8 vCPU-hours."]}}